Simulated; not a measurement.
{"step": "RuO3(OH)* → RuO4* + H*", "face": "Ru(10-15)", "about": "Part of a network of reactions for the thermal atomic layer deposition of Ru on itself. The slab was cut from the crystal at rev-vdW-DF2's lattice (a = 2.711, c = 4.276 Å), and is 7.2 Å thick, with its lowest 50% of atoms held. It has narrow (0001) terraces, between steps of both close-packed sorts. In rev-vdW-DF2's tests of this slab with Cl, CO and an adatom, a finer k-mesh than the energies' moved an energy of adsorption by up to 0.01 eV (0.6%), a wider cell (where the site was the same) by 0.01 eV (0.6%), and more held layers by 0.13 eV (7.0%), where the percentages are of those energies' mean size.", "method": "Plane-wave PAW DFT in our DFT code. rev-vdW-DF2 made the structures and vibrations, from starts that learned potentials proposed, and r²SCAN+rVV10, optB88-vdW and RPBE are single points on those structures. optB88-vdW is close kin to rev-vdW-DF2, so their agreement shows little, and RPBE has no dispersion, so it binds large fragments too weakly. A star marks what is adsorbed. Each fragment is alone in its cell on a clean face, where a film that grows is crowded and rough. Energies are electronic, with no zero-point energy unless they say so. The slab is Ru80, with its lowest 40 atoms held, in a cell of 1.35 nm² by 22.5 Å, with a dipole correction. Its k-mesh is 2×2 shifted for structures and 3×3 for energies, which are extrapolated from a Gaussian smearing of 0.2 eV. Each energy had a search for lower electronic states. rev-vdW-DF2's also tested for a magnet, and the other methods have spin only where it found one. Wavenumbers are with the slab held still, so by the reduced mass the stretch of a bond to one of its atoms is too low, by up to about half where that atom is much the lighter. Reactants and products are each at their lowest found, and apart, from runs that aren't among those timed here. For a metal complex that any cycle doses, a whole silane, H2, O2, O3 and N2O, that is only among the forms in which it lands from the gas. Atoms count as bonded within 1.22 times the sum of their covalent radii plus 0.1 Å, and hollows of different stacking aren't told apart.", "search": "The learned potential PET-MAD began 18 scans and 40 guesses with the bonds half made, and refined the lowest, which it also tried at 24 other places. Another learned potential climbed from 32 copies of the lowest tops. DFT tried 4 of the lowest paths, and a lower one may exist. Moves between sites and conformers are taken to be faster than the step. One calculator jumped between all these structures, which is the likely cause of any warning on its trajectory's energy.", "known_errors": ["Against 15 barriers of small molecules on Ru, Rh, Ir and NiAl, derived from measurements (three are those of functionals that match molecular beams, one of them RPBE), the mean absolute error was 0.41 eV (46% of the mean size) in rev-vdW-DF2, 0.50 (55%) in r²SCAN+rVV10, 0.35 (39%) in optB88-vdW and 0.16 (18%) in RPBE. On average rev-vdW-DF2 put the 7 from the gas 0.56 eV (77%) too low, the 5 splittings on the surface 0.29 eV (31%) too low and the 3 recombinations 0.28 eV (22%) too high. In rev-vdW-DF2, 29 differences between them of over 0.2 eV (0.87 on average) were 58% off, and 86% had the right sign. So rev-vdW-DF2 missed our pass mark (0.2 eV and 25%, with differences under 50% off and 85% right in sign). RPBE met it. Trends between faces are barely tested. No measured case had a halogen, a precursor or a large ligand, or was on Mo or a silicide.", "In all 26 whole reactions that were checked against tabulated enthalpies (of metal halides, carbonyls and RuO₄), all four methods put the way from the gaseous precursor to the film too far uphill, by a mean 1.6 to 1.9 eV a molecule (47% to 57% of the mean size). Their spread doesn't show this error, and how it's shared among the steps is unknown.", "A random 162 steps were searched again on PET-MAD alone, about three times as hard and from another seed. In rev-vdW-DF2 its top was over 0.1 eV lower (about 14% of a typical barrier) in 24, and that much higher in 11. Only 10 of the lower ones were converged saddles that lead to the products, and those were at most 0.5 eV lower.", "As a test of the program alone, VASP made r²SCAN+rVV10 single points on the same structures for 1099 steps of smaller fragments without spin. Its barriers differed from our DFT code's by a mean 0.004 eV (0.6% of their mean size), and by at most 0.03."], "outcome": "The top is a saddle that was converged on DFT's forces, with a negative curvature along its mode. DFT relaxations from its two sides gave the structures before and after it. Those could stop at 0.05 eV/Å, so either may be a shelf and no true minimum.", "top_above_the_reactants_eV": {"rev-vdW-DF2": 1.0, "r²SCAN+rVV10": 1.08, "optB88-vdW": 1.07, "RPBE": 1.08, "range": "0.08 eV, 8% of their mean size (0.08 eV without RPBE)"}, "reaction_energy_eV": {"rev-vdW-DF2": -0.13, "r²SCAN+rVV10": -0.13, "optB88-vdW": -0.1, "RPBE": -0.1, "range": "0.03 eV, 26% of their mean size (0.03 eV without RPBE)", "signs": "agree"}, "rates": {"about": "By transition-state theory, at kT/h over the highest in free energy of the top and the two sides, with no tunnelling, diffusion or count of equivalent paths. Where two fragments meet, a constant is per site, and is to be multiplied by both coverages. The adsorbate's atoms vibrate harmonically on a rigid slab, with imaginary modes and those under 50 cm⁻¹ raised to that, which understates the entropy of what is loosely bound.", "°C": [200, 300, 400], "forward": {"rev-vdW-DF2_zero_point_change_to_the_top_eV": -0.2, "rev-vdW-DF2_prefactor_over_the_top_at_300_°C_per_s": "5.6e+12", "log10_rate_constant_per_s": {"rev-vdW-DF2": [4.2, 5.7, 6.8], "r²SCAN+rVV10": [3.3, 5.0, 6.2], "optB88-vdW": [3.5, 5.1, 6.3], "RPBE": [3.3, 5.0, 6.2], "range": [0.9, 0.7, 0.6], "range_without_RPBE": [0.9, 0.7, 0.6]}}, "backward": {"rev-vdW-DF2_zero_point_change_to_the_top_eV": -0.07, "rev-vdW-DF2_prefactor_over_the_top_at_300_°C_per_s": "8.9e+12", "log10_rate_constant_per_s": {"rev-vdW-DF2": [1.7, 3.7, 5.1], "r²SCAN+rVV10": [0.8, 2.9, 4.5], "optB88-vdW": [1.3, 3.3, 4.8], "RPBE": [1.0, 3.2, 4.7], "range": [0.9, 0.8, 0.6], "range_without_RPBE": [0.9, 0.8, 0.6]}}}, "in_rev-vdW-DF2": {"apart": {"RuO3(OH)*": "Ru to 5 Ru; O to 1 Ru (×3); O to 2 Ru", "RuO4*": "Ru to 5 Ru; O to 1 Ru (×2); O to 2 Ru (×2)", "H*": "H to 2 Ru"}, "along_the_path": {"before": {"eV_against_the_top_on_the_structures_mesh": -0.95, "parting_O2–H3_Å": 0.98, "bonded": "Ru to 5 Ru; O to 1 Ru (×2); O to 2 Ru (×2)"}, "top": {"eV_against_the_top_on_the_structures_mesh": 0.0, "parting_O2–H3_Å": 1.38, "bonded": "Ru to 5 Ru; O to 1 Ru (×2); H to 2 Ru; O to 2 Ru (×2)"}, "after": {"eV_against_the_top_on_the_structures_mesh": -0.99, "parting_O2–H3_Å": 3.11, "bonded": "Ru to 5 Ru; O to 1 Ru (×2); H to 2 Ru; O to 2 Ru (×2)"}}, "at_the_top": {"bonds_to_the_slab_Å": {"Ru1–Ru(s)": [2.58, 2.68, 2.73, 2.85, 2.87], "O2–Ru(s)": [1.95], "H3–Ru(s)": [1.93, 1.98], "O4–Ru(s)": [1.84], "O5–Ru(s)": [2.03, 2.08], "O6–Ru(s)": [2.04, 2.08]}, "own_bonds_Å": {"Ru1–O2": 1.98, "Ru1–O4": 1.95, "Ru1–O5": 2.08, "Ru1–O6": 2.07}, "bader_charge_e": -2.1, "bader_charges_e": {"Ru1": 1.06, "O2": -0.82, "H3": 0.16, "O4": -0.79, "O5": -0.85, "O6": -0.86}, "work_function_eV": {"clean": 4.87, "with_it": 5.29}, "d_band_centre_of_the_bonded_atoms_when_clean_eV": -1.46, "largest_move_of_a_slab_atom_Å": 0.15, "wavenumbers_cm-1": "1348i 114 135 173 197 246 254 303 323 386 401 451 453 487 547 587 595 942", "structure_Å": "Ru1 0.00 0.00 0.79; O2 1.32 -1.32 1.45; H3 1.59 -2.55 0.88; O4 1.11 1.47 1.42; O5 -1.69 1.22 0.78; O6 -1.47 -1.45 0.81; Ru(s) 0.21 -1.29 -1.55; Ru(s) -0.08 1.43 -1.54; Ru(s) -2.16 -0.17 -0.62; Ru(s) 2.48 -1.08 -0.11; Ru(s) 2.15 1.68 -0.08; Ru(s) 2.73 -3.73 -0.13; Ru(s) -2.40 2.49 -0.71; Ru(s) -1.83 -2.82 -0.71"}}, "run_times": ["a search for a fragment's poses with the learned potential PET-MAD (86 atoms): 1,066 s on 16 vCPUs (Intel Xeon).", "a search for a step's saddles with the learned potential PET-MAD (86 atoms): 1,667 s on 16 vCPUs (AMD EPYC).", "rev-vdW-DF2 search for a saddle and its ends in our DFT code, with the learned potential PET-MAD choosing the steps, 2 runs (86 atoms): 1,376 to 1,766 s each on 16 vCPUs (Intel Xeon).", "rev-vdW-DF2 relaxation of a slab in our DFT code (80 atoms): 45 s on 16 vCPUs (AMD EPYC).", "rev-vdW-DF2 single point on a slab in our DFT code, with a search for lower electronic states, 3 runs (80 to 86 atoms): 29 to 634 s each on 16 vCPUs (AMD EPYC).", "r²SCAN+rVV10 single point on a slab in our DFT code, with a search for lower electronic states, 2 runs (80 to 86 atoms): 156 to 230 s each on 16 vCPUs (AMD EPYC).", "optB88-vdW single point on a slab in our DFT code, with a search for lower electronic states, 2 runs (80 to 86 atoms): 54 to 87 s each on 16 vCPUs (AMD EPYC, Intel Xeon).", "RPBE single point on a slab in our DFT code, with a search for lower electronic states, 2 runs (80 to 86 atoms): 37 to 82 s each on 16 vCPUs (AMD EPYC, Intel Xeon).", "searches for saddles and their ends with a learned potential, and not DFT (86 atoms): 18 s on one shared H100.", "rev-vdW-DF2 force constants of an adsorbate by finite differences in our DFT code (86 atoms): 1,396 s on 16 vCPUs (Intel Xeon)."]}